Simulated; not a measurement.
{"formula": "SmBO3", "space_group": "P-1", "property": "band gap under pressure", "method": {"name": "r²SCAN, from cells of slightly less and more volume with the shape and atoms relaxed, at 0 K", "program": "our DFT code", "known_error": "In our tests of r²SCAN on nine mostly stiff crystals without moments, the gap's dE/d ln V was on average 1.0 eV from the measured one and its dE/dP 7 meV per GPa, though a soft crystal's error per GPa can be many times that; none of those tests used our PAW files with 4f in the core."}, "notes": ["The remaining notes are on the crystal's structure and ground state.", "A measured crystal that otherwise matches it is reported with a distortion to a lower symmetry, which the calculated one lacks.", "A real form can lie above another if it is made at high pressure or temperature. DFT can also misrank two forms, as r²SCAN puts rutile above anatase, and hcp Co above bcc.", "Sm is calculated as trivalent, with its 4f electrons held in the core, so their moment and levels are left out. Its PAW file is pslibrary's, regenerated with an added f projector that was set by agreement with VASP.", "Sm's empty 4f level may really lie below the conduction band, and narrow the gap.", "The gap in r²SCAN is usually too narrow, unless a real 4f level lies inside it."], "caution": "Some of these results are doubtful; see the notes after them.", "structure": {"cell": {"a": 6.234, "b": 6.487, "c": 6.492, "alpha": 93.09, "beta": 107.9, "gamma": 107.44}, "sites": [["Sm", "2i", 0.0589, 0.3455, 0.271], ["Sm", "2i", 0.4377, 0.2178, 0.8133], ["B", "2i", 0.0228, 0.7861, 0.2405], ["B", "2i", 0.4906, 0.2712, 0.2763], ["O", "2i", 0.0305, 0.0262, 0.7706], ["O", "2i", 0.0892, 0.3636, 0.6464], ["O", "2i", 0.1499, 0.7169, 0.1281], ["O", "2i", 0.3752, 0.3845, 0.1279], ["O", "2i", 0.3781, 0.8343, 0.7971], ["O", "2i", 0.4541, 0.2662, 0.4708]], "relaxed_in": "r²SCAN", "starting_structure": "a calculated one from the Materials Project"}, "values": {"gap_slope_with_pressure_meV_per_GPa": null, "gap_slope_with_log_volume_eV": null, "least_direct_gap_slope_with_log_volume_eV": null, "hydrostatic_bulk_modulus_GPa": null}, "ground_state": {"method": "r²SCAN", "program": "our DFT code", "energy_above_hull_meV_per_atom": 10, "band_gap_eV": 5.81, "magnetic_order_without_4f_moments": "none"}, "notes_on_the_results": {"notes": ["Under pressure the structure rearranges, with atoms moving by up to 0.17 Å, so the numbers that follow may be far off, and don't count as results. With 2% less and more volume (steps of 0.02 in ln V), and the shape and atoms relaxed, the pressure changes by +0.74 and −1.47 GPa, which is a bulk modulus of 55.1 GPa. Each 1% of volume changes a by 0.33%, b by 0.03% and c by 0.06%, and the angles too. The r²SCAN gap changes by −47 meV when squeezed and by −34 meV when stretched. Those make no single slope. The squeezed side alone gives a dE/d ln V of 2.35 eV and the stretched side −1.71, and neither counts as a result. The least direct gap changes by −16 meV when squeezed and by −83 meV when stretched. Those make no single slope. The squeezed side alone gives a dE/d ln V of 0.78 eV and the stretched side −4.16, and neither counts as a result.", "The remaining notes are on the crystal's structure and ground state.", "The crystal lies 10 meV per atom above another structure of this formula, one built by analogy with a form of GdBO₃, in space group C2/c."]}, "run_times": {"this_property": ["Our DFT code, r²SCAN relaxation in a fixed cell, 11 runs (20 atoms, 180 k-points): from 18 s (3 steps) to 35 s (5 steps) on 16 vCPUs (AMD EPYC), summing to 5.6 min.", "Our DFT code, r²SCAN single point with band energies, 3 runs (20 atoms): from 10 s (36 k-points, bands at 70 k-points) to 21 s (48 k-points, bands at 78 k-points) on 16 vCPUs, summing to 41 s.", "Together these used 1.7 vCPU-hours."]}}